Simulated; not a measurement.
{"title": "Selective deposition: a molecule's loss from a full layer of MeSO₃H [methanesulfonic acid] on bare Mo(110), by H₂ [hydrogen]", "notation": "A star marks what is bound to the surface. Where an atom or a bond is called the face's, it may be the layer's.", "scope": "Only a few sorts of loss were searched, and “the by-product” is whatever leaves the layer. The co-reactant has to react within the layer. Any that splits elsewhere on the metal and diffuses in is left out. No other isomer of what leaves was searched.", "series": [{"series": "Selective deposition: a molecule's loss from a layer of MeSO₃H [methanesulfonic acid] on each surface, by H₂ [hydrogen]", "what_changes": "the surface"}, {"series": "Selective deposition: a molecule's loss from a layer of each inhibitor on bare Mo(110), by H₂ [hydrogen]", "what_changes": "the inhibitor"}, {"series": "Selective deposition: a molecule's loss from a layer of MeSO₃H [methanesulfonic acid] on bare Mo(110), by each co-reactant", "what_changes": "the co-reactant"}], "method": {"slab": "The slab was cut from the bulk crystal, with 4 atomic layers. The lowest 2 are held at the bulk's places. Its pattern was then repeated in a wider cell. It carries a layer of CH₃SO₃ from MeSO₃H, held by O–Mo bonds (MeSO₃H → CH₃SO₃* + ½ H₂), with 9 in the cell, or 5.9 per nm². Learned potentials proposed that packing, and it's full by our own criterion. For each sort of loss up to three molecules were tried, from the half that the potential finds better held (or the nearest pairs, for a disulfide), and the easiest is given. A weaker one may go sooner, and the last ones later. For this record DFT relaxed all but the 44 held atoms of the slab's 160 (Mo₈₈C₉H₂₇S₉O₂₇), in a periodic cell of 12.96 by 13.34 Å at 117° (1.54 nm²) that is 27.5 Å high.", "dft": "Plane-wave PAW DFT, with a cutoff of 540 eV (around which the plane waves fade out), a 2×2 mesh of k-points shifted from Γ by 0.5 and 0.5 of a step, Gaussian smearing of 0.2 eV and a dipole correction. Each gas is one molecule in a box, at the same cutoff. Structures were converged on r²SCAN+rVV10's own forces, to 0.03 eV/Å unless a doubt says otherwise, by our optimiser, in which a learned potential only chooses the next point. Each energy is then a single point with a search for lower electronic states, magnetic ones included. The values in optB88-vdW, rev-vdW-DF2 and RPBE are such single points on r²SCAN+rVV10's structures, and not those methods' own minima or saddles. RPBE has no dispersion term, so can put a state that dispersion binds, as it does a large adsorbed molecule, far too high.", "search_for_poses": "The bound state is the lowest unreacted one that the searches for reactions met, so only places near the reacting sites were tried.", "search_for_reactions": "The sorts of reaction were chosen by rule, from the molecule's groups and the face's sites. Each was searched with the potential PET-MAD (PET-MAD-S 1.6, learned from r²SCAN without spin), with D3(BJ) added, from many docked starts at a few sites of each kind, by climbing from half-made bonds and by driving them. DFT followed the likeliest paths of the likeliest sorts, going by their tops and by how firmly their products are held. A product is its own path's, and a lower one may lie at another site. A saddle has a negative curvature in DFT, and was followed down on both sides. No barrier was searched for between the gas, the bound state and a path's own start. A lower path, or another reaction altogether, may exist.", "warnings": "The optimiser's points go through the program's interface for dynamics, which can warn of a trajectory's energy whenever the search jumps to an unrelated structure. A real change of electronic state at a given structure shows against its single point, and is then listed as a doubt.", "states": "All of these are r²SCAN+rVV10's, unless a key names another method. An atom's number is its place in the cell, and a bonded neighbour is any atom within about 1.3 times the sum of the covalent radii, which at a saddle can be a mere contact. Energies count from the surface before the step, with any arriving gas far away. An imaginary wavenumber is from DFT's curvature along a direction that the optimiser's model gave, so its size is a lower limit. Where a molecule has no bound empty level, its LUMO is a state of its box. A d band's centre is taken from 10 eV below the Fermi level to 5 eV above. The dipole is the whole cell's, and is positive where its positive end is on top. Positions are those of the molecule and the atoms that hold it, with the vacuum along +z."}, "known_errors": ["This method's transition states missed our check against measurements: r²SCAN+rVV10 put 18 of 19, mostly of small molecules on silicon and metals, lower against the gas than experiments do, and was off by 0.38 eV on average (76% of their mean size, or 3.7 decades in a rate at 250 °C), and rev-vdW-DF2 by 0.30 eV (59%). A second check judged r²SCAN+rVV10's mean errors by pass marks that we fixed beforehand. Its measurements are mostly of small molecules, and its desorptions mostly of weakly bound ones, near 200 K. The 55 free-energy barriers to desorption from metals were 22% off, mostly too high, which passes, but is no better than guessing one value for all (rev-vdW-DF2 was 30% off, mostly too low, and misses). Without Au and Ag r²SCAN+rVV10's error is 32%, which would miss. The 31 on bare oxides and graphite were 18% off, which passes (rev-vdW-DF2 was 29% off, and misses). The 20 prefactors of desorption were 1.5 decades off, mostly too high, which only just passes, but is no better than guessing one value for all. The 16 free-energy barriers to a first reaction on metals were 26% off, mostly too low, which misses (rev-vdW-DF2 was 26% off, mostly too low, and misses). The 14 free-energy barriers to a layer's decomposition on metals were 51% off, mostly too high, which misses, and is no better than guessing one value for all (rev-vdW-DF2 was 50% off, and misses). The worst was four times too high, in a perfect layer that left its fragments no free site, and 3 more layers gave no value. The 10 chances that a precursor reacts at a collision were 4.2 decades off, too high in 8, which misses, and is no better than guessing one value for all (rev-vdW-DF2 was 4.0 decades off, too high in 8, and misses). About half of those references are our estimates from the dose that saturates a face, whereas the calculation is for its best site. The 12 chances that H₂ or CH₄ reacts at a collision with a metal were 1.6 decades off, too high in 12, which passes (rev-vdW-DF2 was 1.0 decades off, too high in 10, and passes). The 43 full layers' densities were 27% off, which misses. On metals the outcome was right for 42 of 43 molecules that react on heating, and 18 of 27 that leave whole, which misses. Another 5 of its slowest cases hadn't ended. No rate was checked for a precursor of Mo, Ru or Hf, on a native oxide, or for any precursor on a layer.", "Outside the rates, energies are electronic ones, extrapolated to no smearing, with no zero-point, thermal or entropy terms and no spin–orbit coupling. They hold for this slab and coverage, and the slab's size wasn't varied for this case.", "The layer is one small, perfect patch, and its neighbours' rearranging adds noise to every energy. A molecule beside a gap, a step or an earlier loss may go much sooner. One that has made further bonds to the face or to its neighbours, which this layer leaves out, may go much later.", "These are calculated steps on ideal slabs, and no forecast of whether or where a film grows, even where the methods agree. A rule that we built on such steps called 22 of 50 published cases of selective deposition rightly (44%), where always saying “no selectivity” gets 25."], "doubts": ["Some of these results are doubtful; see the notes after them."], "binding": {"value": {"quantity": "adsorption energy, which is negative where it binds. With its sign turned it's the barrier to desorption, if none lies in the way of adsorption", "eV": {"r²SCAN+rVV10": -0.34, "optB88-vdW": -0.19, "rev-vdW-DF2": -0.24, "RPBE": 0.18}, "agreement": "The slab's 3 methods with dispersion agree on the sign, and span 0.15 eV, or 44% of r²SCAN+rVV10's value. RPBE, without dispersion, has the opposite sign to r²SCAN+rVV10."}, "held_by": "2 bonds between its H and the face's Mo", "shortest_distances_Å": {"its H to the face's Mo": 1.91}, "its_most_stretched_bond": "H–H, by 9%", "states": {"the surface alone": {"bonded_neighbours_Å": {"Mo74": "10 Mo at 2.61 to 3.16"}, "bader_charges_e": {"Mo74": 0.09}, "work_function_eV": 3.28, "d_band_centres_from_the_fermi_level_eV": {"Mo74": -0.47}, "dipole_e_Å": 1.31}, "the free molecule": {"bonded_neighbours_Å": {"H161": "H162 0.74", "H162": "H161 0.74"}, "bader_charges_e": {"H161": 0.0, "H162": 0.0}, "homo_lumo_gap_eV": {"r²SCAN+rVV10": 10.91}}, "the bound molecule": {"bonded_neighbours_Å": {"Mo74": "H162 1.91, H161 1.94, 10 Mo at 2.63 to 3.14", "H161": "H162 0.81, Mo74 1.94", "H162": "H161 0.81, Mo74 1.91"}, "bader_charges_e": {"Mo74": 0.14, "H161": 0.01, "H162": -0.03, "sum over the atoms from the gas": -0.02}, "work_function_eV": 3.3, "dipole_e_Å": 1.29}}, "vibrations": {"method": "r²SCAN+rVV10, harmonic, with imaginary wavenumbers written as negative", "moving_atoms": "H2", "zero_point_energy_less_the_reactants_eV": 0.17, "wavenumbers_per_cm": [3344, 1422, 930, 553, 485, 385]}, "positions_Å": "Mo74 0.76 5.40 12.54; H161 1.00 5.20 14.45; H162 0.46 5.80 14.38"}, "reactions": [{"sort": "the group's replacement by the co-reactant", "equation": "CH₃O₃S* + H₂ → MeSO₃H + H*", "reacting_bonds": {"where_the_path's_search_began": "at a Mo atom bonded to ten Mo and one O, for the first molecule that was tried", "bonds_to_form": ["H162–O100"], "bonds_to_break": ["H161–H162"], "pairs_that_the_search_drew_together": ["H161–Mo78"], "bonds_free_to_break_or_stay": ["O100–Mo78"]}, "outcome": "6 saddles were found on the path.", "doubts": ["Some of these results are doubtful; see the notes after them."], "values": [{"quantity": "barrier, from the bound molecule to the highest saddle", "eV": {"rev-vdW-DF2": 1.11, "RPBE": 1.0}}, {"quantity": "energy of the highest saddle, from the reactants apart", "eV": {"optB88-vdW": 0.93, "rev-vdW-DF2": 0.87, "RPBE": 1.18}}, {"quantity": "largest rise to a saddle on the path itself, between the two states that give it in r²SCAN+rVV10", "definition": "The energy of saddle 6 less that of intermediate 3. It's the path's largest rise from a minimum to a later saddle.", "eV": {"r²SCAN+rVV10": 1.42, "optB88-vdW": 1.33, "rev-vdW-DF2": 1.29, "RPBE": 1.18}, "agreement": "The slab's 3 methods with dispersion span 0.13 eV, or 9% of r²SCAN+rVV10's value."}, {"quantity": "reaction energy with all the products on the surface, from the reactants apart", "eV": {"optB88-vdW": 0.26, "rev-vdW-DF2": 0.18, "RPBE": 0.08}}, {"quantity": "reaction energy with the by-product in the gas, from the reactants apart", "eV": {"r²SCAN+rVV10": 1.43, "optB88-vdW": 1.6, "rev-vdW-DF2": 1.3, "RPBE": -0.18}, "agreement": "The slab's 3 methods with dispersion agree on the sign, and span 0.30 eV, or 21% of r²SCAN+rVV10's value. RPBE, without dispersion, has the opposite sign to r²SCAN+rVV10."}, {"quantity": "desorption energy of the by-product, which includes the surface's relaxation afterwards, with no barrier searched for", "eV": {"r²SCAN+rVV10": 1.31, "optB88-vdW": 1.34, "rev-vdW-DF2": 1.12, "RPBE": -0.25}, "agreement": "The slab's 3 methods with dispersion agree on the sign, and span 0.22 eV, or 17% of r²SCAN+rVV10's value. RPBE, without dispersion, has the opposite sign to r²SCAN+rVV10."}], "notes": ["Where two minima follow each other on the path, the saddle between them wasn't located. They can differ in conformation or in bonding."], "states": [{"state": "the path's start", "is": "a minimum", "lengths_Å": {"H162–O100": 2.28, "H161–H162": 0.86, "H161–Mo78": 2.83, "O100–Mo78": 2.11}, "other_bonds_since_the_reactants": "Mo77–H161 and Mo77–H162 formed, and Mo77–O133 parted"}, {"state": "saddle 1", "is": "a saddle", "lengths_Å": {"H162–O100": 2.31, "H161–H162": 0.91, "H161–Mo78": 2.47, "O100–Mo78": 2.13}, "angles_deg": {"H161–H162–O100": 86, "Mo78–O100–H162": 62}, "imaginary_wavenumber_per_cm": 110, "bonded_neighbours_Å": {"Mo78": "O100 2.13, 10 Mo at 2.68 to 3.25", "O100": "S98 1.51, Mo78 2.13", "H161": "H162 0.91, Mo77 1.82", "H162": "H161 0.91, Mo77 1.82"}, "bader_charges_e": {"Mo78": 0.39, "O100": -1.38, "H161": -0.06, "H162": -0.09}, "work_function_eV": 3.44, "dipole_e_Å": 1.17, "other_bonds_since_the_reactants": "Mo77–H161 and Mo77–H162 formed, and Mo77–O133 parted"}, {"state": "intermediate 1", "is": "a minimum", "energy_eV": -0.67, "lengths_Å": {"H161–H162": 2.11, "H161–Mo78": 1.88, "O100–Mo78": 2.17}, "bonded_neighbours_Å": {"Mo78": "H161 1.88, H162 1.95, O100 2.17, 10 Mo at 2.64 to 3.28", "O100": "S98 1.50, Mo78 2.17", "H161": "Mo82 1.87, Mo78 1.88, Mo77 1.90", "H162": "Mo73 1.85, Mo77 1.91, Mo78 1.95"}, "bader_charges_e": {"Mo78": 0.58, "O100": -1.38, "H161": -0.4, "H162": -0.41}, "work_function_eV": 3.34, "dipole_e_Å": 1.26, "other_bonds_since_the_reactants": "Mo73–H162, Mo77–H161, Mo77–H162, Mo78–H162 and Mo82–H161 formed"}, {"state": "intermediate 2", "is": "a minimum", "energy_eV": -0.2, "lengths_Å": {"H162–O100": 3.7, "H161–H162": 1.53, "H161–Mo78": 1.82, "O100–Mo78": 2.15}, "other_bonds_since_the_reactants": "Mo72–H162, Mo73–H161, Mo73–H162, Mo77–H161 and Mo77–H162 formed"}, {"state": "saddle 2", "is": "a saddle", "energy_eV": -0.09, "lengths_Å": {"H162–O100": 3.66, "H161–H162": 1.81, "H161–Mo78": 1.79, "O100–Mo78": 2.17}, "angles_deg": {"H161–H162–O100": 25, "Mo78–O100–H162": 57}, "imaginary_wavenumber_per_cm": 378, "bonded_neighbours_Å": {"Mo78": "H161 1.79, O100 2.17, 10 Mo at 2.64 to 3.26", "O100": "S98 1.50, Mo78 2.17", "H161": "Mo73 1.77, Mo78 1.79", "H162": "Mo72 1.84, Mo73 1.84, Mo77 1.95"}, "bader_charges_e": {"Mo78": 0.49, "O100": -1.38, "H161": -0.35, "H162": -0.41}, "work_function_eV": 3.38, "dipole_e_Å": 1.23, "other_bonds_since_the_reactants": "Mo72–H162, Mo73–H161, Mo73–H162 and Mo77–H162 formed"}, {"state": "intermediate 3", "is": "a minimum", "energy_eV": -0.71, "lengths_Å": {"H162–O100": 3.31, "H161–H162": 2.74, "H161–Mo78": 1.94, "O100–Mo78": 2.1}, "bonded_neighbours_Å": {"Mo78": "H161 1.94, O100 2.10, 10 Mo at 2.65 to 3.26", "O100": "S98 1.51, Mo78 2.10", "H161": "Mo74 1.89, Mo73 1.91, Mo78 1.94", "H162": "Mo73 1.83, Mo77 1.90, Mo72 1.93"}, "bader_charges_e": {"Mo78": 0.5, "O100": -1.37, "H161": -0.43, "H162": -0.43}, "work_function_eV": 3.34, "dipole_e_Å": 1.26, "other_bonds_since_the_reactants": "Mo72–H162, Mo73–H161, Mo73–H162, Mo74–H161 and Mo77–H162 formed"}, {"state": "saddle 3", "is": "a saddle", "energy_eV": -0.63, "lengths_Å": {"H162–O100": 2.86, "H161–H162": 2.38, "H161–Mo78": 1.95, "O100–Mo78": 2.11}, "angles_deg": {"H161–H162–O100": 54, "Mo78–O100–H162": 55}, "imaginary_wavenumber_per_cm": 557, "bonded_neighbours_Å": {"Mo78": "H161 1.95, O100 2.11, 10 Mo at 2.65 to 3.25", "O100": "S98 1.51, Mo78 2.11", "H161": "Mo74 1.88, Mo73 1.91, Mo78 1.95", "H162": "Mo73 1.80, Mo77 1.85"}, "bader_charges_e": {"Mo78": 0.54, "O100": -1.37, "H161": -0.43, "H162": -0.41}, "work_function_eV": 3.34, "dipole_e_Å": 1.26, "other_bonds_since_the_reactants": "Mo73–H161, Mo73–H162, Mo74–H161 and Mo77–H162 formed"}, {"state": "intermediate 4", "is": "a minimum", "energy_eV": -0.71, "lengths_Å": {"H162–O100": 2.51, "H161–H162": 2.07, "H161–Mo78": 1.96, "O100–Mo78": 2.15}, "bonded_neighbours_Å": {"Mo78": "H162 1.96, H161 1.96, O100 2.15, 10 Mo at 2.64 to 3.25", "O100": "S98 1.50, Mo78 2.15", "H161": "Mo74 1.87, Mo73 1.93, Mo78 1.96", "H162": "Mo73 1.86, Mo77 1.88, Mo78 1.96"}, "bader_charges_e": {"Mo78": 0.58, "O100": -1.38, "H161": -0.42, "H162": -0.41}, "work_function_eV": 3.37, "dipole_e_Å": 1.24, "other_bonds_since_the_reactants": "Mo73–H161, Mo73–H162, Mo74–H161, Mo77–H162 and Mo78–H162 formed"}, {"state": "saddle 4", "is": "a saddle", "lengths_Å": {"H162–O100": 2.14, "H161–H162": 2.52, "H161–Mo78": 1.94, "O100–Mo78": 2.23}, "angles_deg": {"H161–H162–O100": 62, "Mo78–O100–H162": 47}, "imaginary_wavenumber_per_cm": 622, "bonded_neighbours_Å": {"Mo78": "H162 1.75, H161 1.94, O100 2.23, 10 Mo at 2.65 to 3.24", "O100": "S98 1.49, Mo78 2.23", "H161": "Mo74 1.89, Mo73 1.90, Mo78 1.94", "H162": "Mo78 1.75, Mo77 1.77"}, "bader_charges_e": {"Mo78": 0.59, "O100": -1.39, "H161": -0.43, "H162": -0.35}, "work_function_eV": 3.42, "dipole_e_Å": 1.19, "other_bonds_since_the_reactants": "Mo73–H161, Mo74–H161 and Mo77–H162 formed"}, {"state": "intermediate 5", "is": "a minimum", "energy_eV": -0.62, "lengths_Å": {"H162–O100": 2.33, "H161–H162": 3.3, "H161–Mo78": 1.93, "O100–Mo78": 2.15}, "other_bonds_since_the_reactants": "Mo73–H161, Mo74–H161, Mo77–H162, Mo78–H162 and Mo82–H162 formed"}, {"state": "saddle 5", "is": "a saddle", "energy_eV": -0.48, "lengths_Å": {"H162–O100": 2.26, "H161–Mo78": 1.9, "O100–Mo78": 2.13}, "angles_deg": {"H161–H162–O100": 43, "Mo78–O100–H162": 48}, "imaginary_wavenumber_per_cm": 663, "bonded_neighbours_Å": {"Mo78": "H162 1.79, H161 1.90, O100 2.13, 10 Mo at 2.72 to 3.30", "O100": "S98 1.50, Mo78 2.13", "H161": "Mo74 1.87, Mo78 1.90, Mo73 1.91", "H162": "Mo78 1.79, Mo82 1.81"}, "bader_charges_e": {"Mo78": 0.58, "O100": -1.37, "H161": -0.43, "H162": -0.4}, "work_function_eV": 3.33, "dipole_e_Å": 1.27, "other_bonds_since_the_reactants": "Mo73–H161, Mo74–H161 and Mo82–H162 formed"}, {"state": "intermediate 6", "is": "a minimum", "energy_eV": -0.59, "lengths_Å": {"H162–O100": 2.28, "H161–H162": 3.5, "H161–Mo78": 1.88, "O100–Mo78": 2.11}, "other_bonds_since_the_reactants": "Mo73–H161, Mo74–H161, Mo78–H162, Mo82–H162 and Mo83–H162 formed"}, {"state": "saddle 6", "is": "a saddle", "energy_eV": 0.71, "lengths_Å": {"H162–O100": 1.24, "H161–H162": 3.15, "H161–Mo78": 1.92, "O100–Mo78": 2.35}, "angles_deg": {"H161–H162–O100": 53, "Mo78–O100–H162": 59}, "imaginary_wavenumber_per_cm": 1349, "bonded_neighbours_Å": {"Mo78": "H161 1.92, H162 2.03, O100 2.35, 10 Mo at 2.69 to 3.17", "O100": "H162 1.24, S98 1.55, Mo78 2.35", "H161": "Mo74 1.91, Mo73 1.91, Mo78 1.92", "H162": "O100 1.24, Mo78 2.03"}, "bader_charges_e": {"Mo78": 0.31, "O100": -1.3, "H161": -0.44, "H162": 0.22}, "work_function_eV": 3.22, "dipole_e_Å": 1.36, "other_bonds_since_the_reactants": "Mo73–H161 and Mo74–H161 formed"}, {"state": "the path's end", "is": "a minimum", "lengths_Å": {"H162–O100": 0.99, "H161–H162": 2.97, "H161–Mo78": 1.93, "O100–Mo78": 2.82}, "bonded_neighbours_Å": {"Mo78": "H161 1.93, 10 Mo at 2.65 to 3.17", "O100": "H162 0.99, S98 1.58", "H161": "Mo73 1.92, Mo78 1.93, Mo74 1.94", "H162": "O100 0.99"}, "bader_charges_e": {"Mo78": 0.19, "O100": -1.32, "H161": -0.45, "H162": 0.67}, "work_function_eV": 3.08, "dipole_e_Å": 1.48, "other_bonds_since_the_reactants": "Mo73–H161 and Mo74–H161 formed"}, {"state": "the surface after the step", "is": "a minimum", "lengths_Å": {"H161–Mo78": 1.92}, "bonded_neighbours_Å": {"Mo78": "H161 1.92, 10 Mo at 2.62 to 3.14", "H161": "Mo78 1.92, Mo73 1.95, Mo74 1.98"}, "bader_charges_e": {"Mo78": 0.14, "H161": -0.45}, "work_function_eV": 2.89, "dipole_e_Å": 1.65, "other_bonds_since_the_reactants": "Mo73–H161 and Mo74–H161 formed"}, {"state": "the leaving gas", "is": "a molecule of CH₄SO₃", "lengths_Å": {"H162–O100": 0.97}, "bonded_neighbours_Å": {"O100": "H162 0.97, S98 1.61", "H162": "O100 0.97"}, "bader_charges_e": {"O100": -1.24, "H162": 0.62}, "homo_lumo_gap_eV": {"r²SCAN+rVV10": 7.47}}], "positions_Å": {"saddle 1": "Mo77 -1.12 10.20 12.50; Mo78 -1.58 7.51 12.76; C97 -0.56 7.16 17.09; S98 -2.16 7.21 16.33; O99 -2.82 8.40 16.81; O100 -1.81 7.30 14.86; O101 -2.84 5.97 16.67; H102 -0.72 7.06 18.16; H103 -0.07 8.10 16.86; H104 -0.01 6.32 16.69; H161 -1.78 9.58 14.08; H162 -0.93 9.28 14.06", "the surface after the step": "Mo73 1.15 8.07 12.66; Mo74 0.74 5.38 12.54; Mo78 -1.56 7.53 12.54; H161 -0.07 6.86 13.57"}, "notes_on_the_results": {"doubts": ["Its top has no imaginary vibration among the atoms that were moved, so it's very flat, or needs more of the face to move.", "The path's start lies 1.12 eV above the adsorbed complex. No path up to it was converged, so a higher saddle may lie there.", "Intermediate 2 lies 0.47 eV above intermediate 1. No path up to it was converged, so a higher saddle may lie there."]}}], "rates": {"about": "Rates are by transition-state theory, from each named method's energies on r²SCAN+rVV10's structures, with a value for each temperature. The spread is the range of the methods' logarithms. rev-vdW-DF2 and optB88-vdW are close kin, so their agreement shows little. Gases are ideal, with their translation, rigid rotation, symmetry number and spin. Calculated vibrations are r²SCAN+rVV10's harmonic ones, of the whole molecule and of the surface's light atoms that it engages. A small imaginary one counts as real, and any under 50 cm⁻¹ is raised to that. Every site is taken to cover 0.2 nm², to match the calculated one, to ignore its neighbours and to trap each molecule that strikes it while it's empty. Desorption follows from that by detailed balance. “At once” marks a constant over kT/h, about 10¹³ s⁻¹, where this theory fails and no spread is given. A reaction's rate is how fast an unreacted site is converted for good, if that were its only reaction. A layer's group that leaves as a molecule counts as lost only once it's in the gas. The rate includes the wait for a molecule, so it can't exceed the collisions, and methods that all reach that limit may still differ on the barrier. Tunnelling, other conformers and a weakly bound molecule's free gliding are left out, so the spread isn't the whole error. These are single steps on an ideal face, and not rates of growth. Where a top has no imaginary vibration, its softest one is taken as the reaction's.", "celsius": [150, 250, 350, 450], "gas_pressure_Pa": 10, "log10_collisions_with_a_site_per_second": [5.3, 5.2, 5.2, 5.1], "the_whole_molecule": {"vibrations": "calculated", "entropy_of_adsorption_J_per_mol_K_at_250_C_and_1_bar": -123, "desorption": {"log10_rate_constant_per_second": {"r²SCAN+rVV10": [12.7, "at once", "at once", "at once"], "rev-vdW-DF2": ["at once", "at once", "at once", "at once"], "optB88-vdW": ["at once", "at once", "at once", "at once"]}}, "log10_share_of_sites_taken_if_it_did_not_react": {"r²SCAN+rVV10": [-7.5, -8.0, -8.4, -8.7], "rev-vdW-DF2": [-8.7, -9.0, -9.2, -9.4], "optB88-vdW": [-9.2, -9.4, -9.6, -9.7], "spread": [1.7, 1.4, 1.2, 1.0]}}, "reactions": [{"equation": "CH₃O₃S* + H₂ → MeSO₃H + H*", "vibrations": "calculated", "over_its_transition_state_from_the_bound_molecule": {"log10_prefactor_per_second_at_250_C": 12.9, "arrhenius_activation_energy_eV_at_250_C": {"r²SCAN+rVV10": 1.08, "rev-vdW-DF2": 1.06, "optB88-vdW": 1.08}, "log10_rate_constant_per_second": {"r²SCAN+rVV10": [0.0], "rev-vdW-DF2": [0.3, 2.7, 4.4, 5.6], "optB88-vdW": [0.1]}}, "log10_reverse_rate_constant_per_second": {"rev-vdW-DF2": [5.2, 6.6, 7.5, 8.2], "optB88-vdW": [5.3]}, "desorption_of_its_by_product": {"log10_prefactor_per_second_at_250_C": 17.6, "arrhenius_activation_energy_eV_at_250_C": {"r²SCAN+rVV10": 1.21, "rev-vdW-DF2": 1.02, "optB88-vdW": 1.24}, "log10_rate_constant_per_second": {"r²SCAN+rVV10": [3.1, 5.9, 7.8, 9.1], "rev-vdW-DF2": [7.8, 9.3, 10.4], "optB88-vdW": [2.8, 5.6, 7.5, 8.9]}}, "log10_chance_that_a_colliding_molecule_reacts_before_it_leaves": {"optB88-vdW": [-16.9, -13.2, -10.9, -9.5]}, "log10_rate_per_site_per_second": {"optB88-vdW": [-11.7, -8.0, -5.7, -4.4]}}]}, "notes_on_the_results": {"doubts": ["The layer is crowded, in that its weakest molecule gains 1.3 eV less than a lone one in r²SCAN+rVV10. Any one molecule's loss can relieve that, so a fast loss may only thin the layer."]}, "run_times": ["r²SCAN+rVV10 relaxation, with the learned potential PET-MAD choosing the steps, 6 runs (153 to 162 atoms): 274 to 2,613 s each on 16 vCPUs (AMD EPYC, Intel Xeon).", "r²SCAN+rVV10 single point, with a search for lower electronic states, 20 runs (153 to 162 atoms): 1,243 to 4,505 s each on 16 vCPUs (AMD EPYC, Intel Xeon).", "r²SCAN+rVV10 relaxation of a molecule in the DFT code, with the learned potential PET-MAD choosing the steps, 2 runs (2 to 9 atoms): 13 to 34 s each on 8 vCPUs (AMD EPYC).", "r²SCAN+rVV10 single point of a molecule in the DFT code, with a search for lower electronic states, 2 runs (2 to 9 atoms): 18 to 37 s each on 8 vCPUs (AMD EPYC).", "search for the step's paths with the learned potential PET-MAD and D3(BJ) (162 atoms): 7,001 s on 32 vCPUs (Intel Xeon).", "r²SCAN+rVV10 search for saddles and their ends in the DFT code, with the learned potential PET-MAD choosing the steps, 3 runs (162 atoms): 12,923 to 24,212 s each on 16 vCPUs (AMD EPYC, Intel Xeon).", "anneals by molecular dynamics, and relaxations with a learned potential, and not DFT (153 atoms): 82 s on one shared H100.", "rev-vdW-DF2 single point of a molecule in the DFT code, with a search for lower electronic states, 2 runs (2 to 9 atoms): 10 to 19 s each on 8 vCPUs (AMD EPYC).", "optB88-vdW single point of a molecule in the DFT code, with a search for lower electronic states, 2 runs (2 to 9 atoms): 10 to 18 s each on 8 vCPUs (AMD EPYC).", "RPBE single point of a molecule in the DFT code, with a search for lower electronic states, 2 runs (2 to 9 atoms): 6 to 13 s each on 8 vCPUs (AMD EPYC).", "rev-vdW-DF2 single point, with a search for lower electronic states (160 atoms): 665 s on 16 vCPUs (AMD EPYC).", "optB88-vdW single point, with a search for lower electronic states (160 atoms): 688 s on 16 vCPUs (AMD EPYC).", "RPBE single point, with a search for lower electronic states (160 atoms): 1,143 s on 16 vCPUs (Intel Xeon).", "rev-vdW-DF2 single points on 12 structures in the DFT code, with a search for lower electronic states (162 atoms): 19,519 s on 16 vCPUs (Intel Xeon).", "optB88-vdW single points on 12 structures in the DFT code, with a search for lower electronic states (162 atoms): 9,671 s on 16 vCPUs (AMD EPYC).", "RPBE single points on 12 structures in the DFT code, with a search for lower electronic states (162 atoms): 13,662 s on 16 vCPUs (Intel Xeon).", "r²SCAN+rVV10 force constants by finite differences in the DFT code, 7 runs (153 to 162 atoms): 636 to 7,782 s each on 16 vCPUs (AMD EPYC, Intel Xeon).", "r²SCAN+rVV10 force constants by finite differences in the DFT code, 2 runs (2 to 9 atoms): 25 to 271 s each on 8 vCPUs (AMD EPYC)."]}